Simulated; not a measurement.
{"formula": "CaAu3Ga3", "space_group": "P2_1/m", "property": "electric field gradients and quadrupole couplings", "method": {"name": "r²SCAN", "program": "dft", "known_error": "These runs use's own PAW data, which differ from the ground state's."}, "notes": ["The gradients are for atoms at rest. Vzz is the tensor's principal value of largest size. A coupling is the size of eQVzz/h, for the isotope's tabulated quadrupole moment Q (Stone, IAEA, INDC(NDS)-0833, 2021). A site's number counts its element's sites in the structure's order.", "Spin–orbit coupling is left out, which can move the gradients at and beside Au. In our tests it moved some heavy elements' by next to nothing, and Bi's in Bi₂Se₃ by over half."], "caution": "Some of these results are doubtful; see the notes after them.", "structure": {"cell": {"a": 6.973, "b": 4.528, "c": 8.912, "beta": 106.69}, "sites": [["Ca", "2e", 0.1547, 0.25, 0.2924], ["Au", "2e", 0.0849, 0.25, 0.6222], ["Au", "2e", 0.6754, 0.25, 0.438], ["Au", "2e", 0.739, 0.25, 0.9477], ["Ga", "2e", 0.108, 0.25, 0.9156], ["Ga", "2e", 0.4869, 0.25, 0.6618], ["Ga", "2e", 0.5006, 0.25, 0.1239]], "relaxed_in": "r²SCAN", "starting_structure": "a calculated one from the Alexandria database"}, "values": {"sites": {"Ca": {"Vzz_1e21_V_per_m2": 1.71, "asymmetry": 0.56, "isotope": "43Ca", "quadrupole_coupling_size_MHz": 1.69, "highest_NQR_line_MHz": 0.35}, "Au1": {"Vzz_1e21_V_per_m2": 11.1, "asymmetry": 0.3, "Vzz_axis": "along b", "isotope": "197Au", "quadrupole_coupling_size_MHz": 147, "highest_NQR_line_MHz": 74.6}, "Au2": {"Vzz_1e21_V_per_m2": 11.7, "asymmetry": 0.77, "Vzz_axis": "towards a neighbouring Ga", "isotope": "197Au", "quadrupole_coupling_size_MHz": 155, "highest_NQR_line_MHz": 85.0}, "Au3": {"Vzz_1e21_V_per_m2": 2.41, "asymmetry": 0.8, "Vzz_axis": "along c", "isotope": "197Au", "quadrupole_coupling_size_MHz": 31.8, "highest_NQR_line_MHz": 17.5}, "Ga1": {"Vzz_1e21_V_per_m2": 3.87, "asymmetry": 0.78, "isotope": "69Ga", "quadrupole_coupling_size_MHz": 16.0, "highest_NQR_line_MHz": 8.79}, "Ga2": {"Vzz_1e21_V_per_m2": 4.92, "asymmetry": 0.31, "isotope": "69Ga", "quadrupole_coupling_size_MHz": 20.3, "highest_NQR_line_MHz": 10.3}, "Ga3": {"Vzz_1e21_V_per_m2": -3.53, "asymmetry": 0.66, "isotope": "69Ga", "quadrupole_coupling_size_MHz": 14.6, "highest_NQR_line_MHz": 7.81}}}, "ground_state": {"method": "r²SCAN", "program": "dft", "energy_above_hull_meV_per_atom": 38, "magnetic_order": "none"}, "notes_on_the_results": {"notes": ["At Au3, a coarser mesh of k-points changes the gradient by 19%.", "By Löwdin's projections in the DFT code, Au1's d orbitals hold 9.68 electrons, and dxy + dx²−y² − (dxz + dyz)/2 − dz² is −0.05, with z along the axis of Vzz; Au2's d orbitals hold 9.61 electrons, and dxy + dx²−y² − (dxz + dyz)/2 − dz² is −0.03, with z along the axis of Vzz; Au3's d orbitals hold 9.53 electrons, and dxy + dx²−y² − (dxz + dyz)/2 − dz² is −0.03, with z along the axis of Vzz. These counts move charge from anions to cations, so they compare only between sites with like neighbours, and to about 0.03 electron. A positive imbalance makes Vzz more positive, but uneven p orbitals, which aren't counted, often outweigh it.", "The gradient at Au1, Au2 and Au3 is less sure than the known error says. Those of linear gold(I) were 11 to 38% too small, and those of square-planar gold(III) up to 1.9 mm/s off, most of all where the measured one is near zero.", "At Ca, Ga1, Ga2 and Ga3, a coarser mesh of k-points may change the gradient by up to a quarter, or by 0.04 × 10²¹ V/m² where it is small.", "Where the asymmetry is near 1, Vzz's sign and axis say little."]}, "run_times": {"this_property": ["r²SCAN single point with electric field gradients (14 atoms, 700 k-points): 48 s on 16 vCPUs (Intel Xeon).", "r²SCAN single point with electric field gradients on a coarser k-mesh as a check (14 atoms, 320 k-points): 50 s on 4 vCPUs (Intel Xeon).", "r²SCAN single point (14 atoms, 320 k-points): 30 s on 16 vCPUs (AMD EPYC).", "Together these used 24 vCPU-minutes."]}}